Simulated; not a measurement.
{"formula": "SrTiRuO6", "space_group": "P2", "property": "Mössbauer parameters", "of": {"nucleus": "99Ru"}, "method": {"name": "r²SCAN", "program": "dft", "known_error": "In our tests its isomer shifts missed 11 measured ones by 0.06 mm/s on average, of a range of 1.9."}, "notes": ["The parameters are for atoms at rest. Velocities are for the γ ray of 89.4 keV. The coupling is eQVzz, for the excited level's tabulated quadrupole moment Q of +231 mb (Stone, IAEA, INDC(NDS)-0833, 2021). A site's number counts its element's sites in the structure's order.", "The hyperfine field rests on the calculated magnetic order, leaves out its orbital and dipolar parts, which can be as large, and isn't given as a value. In our tests on two oxides, with parallel spins, it was 0.9 and 2.9 times the measured one.", "The isomer shift is against Ru metal, from the density at the nucleus by a straight line that is fitted to the measured shifts of 11 sites. Four of those are complex ions, which we calculated in salts of our own choice. We haven't compared this nucleus's calculated couplings with measured ones.", "The gradients are those of the magnetic state, whose order, uneven filling of the orbitals or slight distortion can give a site a gradient or an asymmetry that the structure's symmetry forbids.", "The gradient at Ru depends on how its open d shell is filled, which spin–orbit coupling, left out here, can change. In our tests on four salts of Fe with nearly degenerate d orbitals, the splittings were mostly 1.6 to 3 times too large.", "Where the asymmetry is near 1, the signs and Vzz's axis say little.", "The remaining notes are on the crystal's structure and ground state.", "Without a U, r²SCAN can turn an insulating oxide or halide with moments into a metal.", "r²SCAN can give a metal moments that are too large, or that the real one lacks, and can choose the wrong order."], "caution": "Some of these results are doubtful; see the notes after them.", "values": {"sites": {"Ru1": {"isomer_shift_mm_per_s": 0.13, "quadrupole_coupling_mm_per_s": -0.14, "Vzz_1e21_V_per_m2": -1.81, "asymmetry": 0.21, "Vzz_axis": "towards a neighbouring O", "contact_hyperfine_field_T": null}, "Ru2": {"isomer_shift_mm_per_s": 0.46, "quadrupole_coupling_mm_per_s": 0.6, "Vzz_1e21_V_per_m2": 7.71, "asymmetry": 0.97, "contact_hyperfine_field_T": null}}, "mean_isomer_shift_mm_per_s": 0.29}, "structure": {"cell": {"a": 5.117, "b": 8.967, "c": 5.34, "beta": 90.66}, "sites": [["Sr", "1a", 0, 0, 0], ["Sr", "1c", 0.5, 0.4799, 0], ["Ti", "1b", 0, 0.3413, 0.5], ["Ti", "1d", 0.5, 0.8119, 0.5], ["Ru", "1b", 0, 0.6648, 0.5], ["Ru", "1d", 0.5, 0.1499, 0.5], ["O", "2e", 0.1265, 0.4976, 0.3009], ["O", "2e", 0.1769, 0.8094, 0.3031], ["O", "2e", 0.2158, 0.1872, 0.2936], ["O", "2e", 0.2998, 0.2917, 0.704], ["O", "2e", 0.3159, 0.6785, 0.7043], ["O", "2e", 0.3799, 0.994, 0.6981]], "relaxed_in": "r²SCAN", "starting_structure": "a calculated one from the Alexandria database"}, "ground_state": {"method": "r²SCAN", "program": "dft", "energy_above_hull_meV_per_atom": 72, "magnetic_order": "ferromagnetic", "kind_of_order_is_decided_in_this_method": false}, "notes_on_the_results": {"notes": ["At Ru1 the calculation gives a contact hyperfine field of −45.0 T, counted as positive along the crystal's net spin moment.", "At Ru2 the asymmetry is so near 1 that the quadrupole coupling and Vzz have no sign.", "At Ru2 the calculation gives a contact hyperfine field of −25.3 T, counted as positive along the crystal's net spin moment.", "By Löwdin's projections, Ru1's d orbitals hold 5.91 electrons, and dxy + dx²−y² − (dxz + dyz)/2 − dz² is −0.06, with z along the axis of Vzz; Ru2's d orbitals hold 5.83 electrons, and dxy + dx²−y² − (dxz + dyz)/2 − dz² is −0.12, with z along the axis of Vzz. These counts move charge from anions to cations, so they compare only between sites with like neighbours, and to about 0.03 electron. A positive imbalance makes Vzz more positive, but uneven p orbitals, which aren't counted, often outweigh it.", "The remaining notes are on the crystal's structure and ground state.", "The crystal's relaxation began in space group P312 with 9 atoms in the primitive cell, and didn't keep that symmetry.", "The magnetic order is undecided, since the lowest states are too close to rank with confidence.", "The ground state leaves out spin–orbit coupling, which is strong on Ru, and can change or remove the moments, and with them the order and any gap."]}, "run_times": {"this_property": ["r²SCAN single point with electric field gradients, 2 runs (36 atoms, spin-polarised): 2.0 min (112 k-points) and 3.4 min (196 k-points) on 16 vCPUs (AMD EPYC).", "r²SCAN single point (36 atoms, 360 k-points, spin-polarised): 7.7 min on 16 vCPUs (AMD EPYC).", "Together these used 3.5 vCPU-hours."]}}